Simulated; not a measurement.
{"formula": "LiTlTiTe3", "space_group": "P2_1/m", "property": "orbital make-up of the electronic states", "method": {"name": "r²SCAN+rVV10, with Löwdin's projections of the states", "program": "our DFT code", "known_error": "In our tests on 61 crystals, our DFT code and VASP agreed within 0.05 eV on a centre and 1 point on a share nine times in ten, but another choice of orbitals often changes a share by 10 to 60% of itself, and typically moves a centre by 0.1 eV, or by 0.3 for an early metal's d and 0.7 for a metal's p."}, "notes": ["Our DFT code projects the states on free atoms' orbitals, made orthogonal by Löwdin's method, and our own script averages over energy, so counts and shares are approximate.", "A shell's centre is the mean energy of the middle 80% of its filled states, over all its element's atoms, and its marks are the means around their 10% and 90% points. Its count includes its share of the bonds, so a formally empty shell has one too.", "Energies are from the valence-band top, and states are counted down to −17 eV. A shell may have gaps between its marks, so its centre is a mean and needn't be a level. Weight in a distant band can pull a mark far out, and the centre too.", "The shares of the highest filled and the lowest empty state are means over any states that are degenerate with them. Those within 0.3 eV can differ, since a flatter band nearby can outweigh that state.", "The rest of the states lies in shells that aren't named, such as most elements' outer s, or in no orbital, as between the atoms. Most metals' empty p shells aren't projected on, so their neighbours' counts and shares take in part of that weight.", "These states are calculated without spin–orbit coupling, which would split Te 5p and Tl 6p, and could mix or swap the make-up of the band edges.", "The remaining notes are on the crystal's structure and ground state.", "With spin–orbit coupling a gap in r²SCAN+rVV10 is usually too narrow, so it needn't be nearer the real one than the gap without."], "caution": "The crystal's structure or ground state is in some doubt; see the notes after the results.", "structure": {"cell": {"a": 8.308, "b": 4.036, "c": 10.593, "beta": 108.88}, "sites": [["Li", "2e", 0.0661, 0.25, 0.1046], ["Tl", "2e", 0.2759, 0.25, 0.8025], ["Ti", "2e", 0.6976, 0.25, 0.6627], ["Te", "2e", 0.0834, 0.25, 0.3619], ["Te", "2e", 0.5543, 0.25, 0.379], ["Te", "2e", 0.7326, 0.25, 0.9267]], "relaxed_in": "r²SCAN+rVV10", "starting_structure": "a calculated one from the Alexandria database"}, "values": {"filled_shells": {"Tl 6s": {"electrons_per_atom": 1.9, "centre_eV": -5.28, "lower_mark_eV": -6.5, "upper_mark_eV": -1.8}, "Tl 6p": {"electrons_per_atom": 1.1, "centre_eV": null, "lower_mark_eV": null, "upper_mark_eV": -1.5}, "Ti 3d": {"electrons_per_atom": 2.7, "centre_eV": -2.36, "lower_mark_eV": -5.4, "upper_mark_eV": -1.0}, "Te 5s": {"electrons_per_atom": 1.8, "centre_eV": -11.03, "lower_mark_eV": -11.9, "upper_mark_eV": -9.1}, "Te 5p": {"electrons_per_atom": 4.6, "centre_eV": -2.54, "lower_mark_eV": -4.5, "upper_mark_eV": -1.0}}, "shares_within_0.3_eV_of_the_valence_band_top_percent": {"Te 5p": 68, "Ti 3d": 19, "Tl 6s": 6, "Tl 6p": 3, "Te 5s": 1, "the rest": 3}, "shares_within_0.3_eV_of_the_conduction_band_bottom_percent": {"Ti 3d": 79, "Te 5p": 10, "Tl 6p": 4, "Te 5s": 1, "Tl 6s": 1, "the rest": 4}, "shares_of_the_highest_filled_state_percent": {"Te 5p": 50, "Ti 3d": 34, "Tl 6s": 9, "Tl 6p": 2, "Te 5s": 1, "the rest": 5}, "shares_of_the_lowest_empty_state_percent": {"Ti 3d": 84, "Te 5p": 6, "Tl 6p": 3, "Te 5s": 1, "Tl 6s": 1, "the rest": 5}}, "ground_state": {"method": "r²SCAN+rVV10", "program": "our DFT code", "energy_above_hull_meV_per_atom": 49, "magnetic_order": "none"}, "notes_on_the_results": {"notes": ["Part of Tl 6p lies far down, among the s bands, which pull its lower mark down to −11.2 eV, and can pull its centre too, which comes out at −4.54 eV, so neither is given as a value.", "The remaining notes are on the crystal's structure and ground state.", "In r²SCAN+rVV10, a gap as narrow as this crystal's is often half the real one, or less.", "Spin–orbit coupling takes the ground state's density of states at the Fermi level from 0.00 to 0.04 per eV per atom."]}, "run_times": {"this_property": ["Our DFT code, r²SCAN+rVV10 single point with density of states (12 atoms, 84 k-points, 588-point k-mesh for the density of states): 41 s on 16 vCPUs (Intel Xeon)."]}}